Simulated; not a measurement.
{"film": "amorphous In–Sn oxide (In:Sn = 9:1)", "defect": "an oxygen vacancy", "series": "Oxygen vacancies in amorphous In–Sn oxide (In:Sn = 9:1), from site to site", "method": "Plane-wave PAW DFT in our DFT code, at the one k-point (¼, ¼, ¼) and at the film's own fixed lattice. r²SCAN found the structures, with the middle of a smooth cutoff at 330 eV in the searches and then at 540 eV. HSE06, DD-PBE0 and HISS are single points at those structures, at 510 eV. DD-PBE0 has 1/ε∞ = 0.242 of exact exchange, by the film's calculated ε∞, and HISS is a double range-separated hybrid. An even number of electrons was relaxed without spin, and then tested for a lower magnetic state in r²SCAN, but in the hybrids only at saddles with a narrow gap. \"HSE06, relaxed\" is no single point, but has each structure converged again in HSE06. At each charge DFT relaxed starting structures about the site, and for a full shell that stayed there a learned potential proposed more. The lowest form at the site was taken, which needn't be the lowest in the cell. Where hops were searched, it then settled, step by step, into any lower minimum that it reaches with its electrons kept, either over less than 0.2 eV or, if that minimum is no hop away, by a way no higher than its lowest hop. Values are for the settled form unless they say otherwise. A vacancy lies at that O site of the perfect film which is left over when all O are matched to those by the least movement, so it can move while trapped electrons stay on some of the same metals. An ionised one often settles at another site, and its main level then includes that move. Annealing, which wasn't done, would let an ionised one find lower sites and the glass close up further about it, and so raise its levels. Where no other start held two electrons, some moved metals or an O by 1 to 3 Å to make room for them, and how fast such a form arises is unknown. A formation energy has the Fermi level at the conduction edge, counts O from ½O₂ and H from ½H₂ at rest, and has Kumagai and Oba's correction for a charge's images. A level (q/q′) is the Fermi level at which those charges tie. Levels are counted from the same method's conduction edge in the perfect cell, with its atoms at rest, so a negative one is in the gap and a positive one in the band. That edge is at Γ, from a 2×2×2 mesh. Electrons that spread over more than a quarter of the atoms are the band's, and give no value. Atoms' shares and charges, lengths and harmonic wavenumbers are r²SCAN's. A free energy adds the ideal gas and three modes for each atom that comes or goes, and no other change in the film's vibrations or edges. To see whether the glass itself had relaxed, each full shell's form was undone, with any missing O put back in the best of up to 25 holes. A form one hop away wasn't, and may include such a gain. It's the end of one of the lowest few hops, and others may end lower. A metal counts as bonded to O and to H within 2.65 and 2.45 Å for In and 2.6 and 2.35 Å for Sn. A bond to O is broken or made if it passes that by 0.15 Å on both sides. Coordinates are in Å from the O, the vacant site, the H or the middle of two H.", "film's_making": "The film is modelled by 6 cubic and periodic cells of 153 atoms, with no surface and no hydrogen of their own. They're fully oxidised (In at +3, Sn at +4), so no cation dopes them, and they have no carriers. A learned potential cooled each from a melt, at 30 K/ps from 1,900 to 700 K, at no pressure. Its cations began mixed at random, and cells so small can't show whether they would separate. 6 more of this film's cells were dropped for beginning to crystallise. r²SCAN relaxed the cells to zero pressure, though a cube keeps a shear stress, mostly of 1 to 2 GPa, and aged them: it put a vacancy (neutral, and +2) or a proton at each O, or a hydride beside each metal atom, relaxed, undid that and relaxed again, and kept forms that were over 0.04 eV lower with no O–O or metal–metal bond. A wider search can still find lower ones. A sputtered or ALD film isn't made so, and its structure may differ.", "known_errors": "A random sample of defects was repeated, across some tens of amorphous oxides of In or Sn with various other cations. At the same structures, 34 r²SCAN levels differed in VASP by 0.03 eV, and 70 formation energies by 0.05 (root mean squares; 2 and 4% of the gap). From each method's conduction edge, 136 levels lay on average 0.53 eV higher in r²SCAN than in the RPA with G₀W₀'s edge, and 0.38 higher in HSE06 (20 and 14% of G₀W₀'s gap). DD-PBE0's and HISS's differed from the RPA's by 2 and 4% of it (root mean squares), though their gaps are 19 and 23% wider. None of those was a one-electron level, or that of a hydroxyl's own search. The following tests are of the same methods in amorphous In–Ga–Zn oxides, and not in this film. At 34 sites r²SCAN's search was repeated with twice the effort and another seed. Of their 60 forms, 49 kept their energy within 0.05 eV. Seven came out lower, by up to 0.4 eV (about 30% of r²SCAN's gap), and four higher, by up to 0.75. Forms in five compositions were relaxed again in cells eight times as large, in r²SCAN at the lower cutoff and with no new search. Some bare vacancies then gave their electrons to the band, and fell by 0.4 to 1.5 eV (30% of r²SCAN's gap or more), so the small cell can hold forms that a film wouldn't. They were all three neutral ones whose filled level lay within 0.3 eV of the conduction edge, three of 13 from there to 0.7, and seven of nine at +1 within 0.6, but none of 13 deeper forms. With electrons kept at the defect, 39 levels moved by 0.05 eV (root mean square; 4% of that gap), and 81 formation energies by 0.06, but 20 others, in which more than five atoms move over 0.5 Å, by 0.18 (15%). Where the ionised vacancy barely stays at its site, how far it settles depends on the search. ", "lab_check": "Nothing that this method gives for defects in this film has been checked against measurements. Against six measured amorphous oxides with Sn or Mg, HSE06's gaps were on average 31% too narrow, and HISS's and DD-PBE0's 12 and 15% off (root mean squares). What follows is of the same method in oxides of In, Ga and Zn alone. We found no measured thermodynamic level or formation energy of this defect in an amorphous film, so those and their trends with composition are unchecked. In crystalline ZnO, each method makes the vacancy deep, with no stable +1 charge, as is observed. Its filled level's depth there was 32% (1.0 eV) less than its absorption peak's energy in HSE06, which misses our bar of 0.8 eV, and 9 to 11% less in DD-PBE0 and HISS. With no bar set, 53 neutral vacancies' filled levels in amorphous InGaZnO₄ were compared with the mean optical depths of states in two sorts of transistor, which were put down to vacancies only by comparison with DFT. On average HSE06's were 17 and 31% too shallow, DD-PBE0's 36 and 13% too deep, and HISS's within 15%. HSE06's gap of amorphous InGaZnO₄ is 21% under measured ones, and DD-PBE0's and HISS's are 8 to 9% over.", "cell": {"atoms": "In54 Sn6 O93", "side_Å": 12.61, "film's_density_g/cm³": 6.94}, "site": "cell 4, site 77 (In4), an O that was chosen at random, apart from its cell's others", "that_O_in_the_perfect_film": {"its_metals_(and_how_many_O_each_has)": "In at 2.07 Å (6 O), In at 2.10 Å (6 O), In at 2.29 Å (6 O), In at 2.38 Å (6 O)", "Bader_charge_e": -1.29, "electron's_potential_energy_over_the_mean_at_O_eV": 0.18, "atoms_within_3.5_Å_xyz": "O 0.00 0.00 0.00; In 0.84 -1.63 0.96; In -1.95 -0.12 -0.76; In 0.58 1.46 1.67; In 1.39 1.13 -1.56; O -0.43 0.88 -2.56; O 2.27 1.70 0.27; O -0.63 2.72 0.59; O 1.36 -0.29 2.64; O 1.86 -0.87 -2.33; O 0.96 -2.84 -0.83; O 2.95 -1.11 0.55; O -3.09 1.00 0.63; O -2.68 -1.93 0.07; O -0.74 -2.25 2.42; O -1.02 1.04 3.08"}, "cell's_gap_eV": {"r²SCAN": 1.04, "HSE06": 1.98, "DD-PBE0": 2.59, "HISS": 2.89, "HSE06, relaxed": 2.07}, "calculated_static_permittivity_in_the_correction": 17.5, "charges": [{"charge": "+2", "starting_structures": "27, of which 3 went to another place or bonding", "film's_change": {"furthest_move": "O by 1.16 Å", "move_over_0.5_Å": "6 O", "bonds_broken": "6 In–O", "bonds_made": "4 In–O and 1 Sn–O"}, "atoms_within_3.5_Å_xyz": "In 0.76 -1.71 1.12; In -2.08 -0.14 -0.82; O -0.52 0.87 -2.01; O 0.65 -0.12 2.46; In 1.55 1.31 -1.66; O -0.60 2.56 0.37; In 0.63 1.87 1.83; O 2.20 1.65 0.29; O 0.79 -2.70 -0.75; O -2.77 0.91 0.83; O 2.77 -1.07 0.64; O 1.84 -0.81 -2.31; O -2.58 -1.96 0.09", "formation_energy_eV": {"r²SCAN": 2.19, "HSE06": 2.37, "DD-PBE0": 2.92, "HISS": 3.71, "HSE06, relaxed": 2.48}, "of_which_the_images'_correction_in_r²SCAN_eV": 0.28, "a_lower_form_one_hop_away": {"hop": "the vacancy moves", "barrier_in_r²SCAN_eV": 0.28, "formation_energy_eV": {"r²SCAN": 0.81, "HSE06": 0.99, "DD-PBE0": 1.53, "HISS": 2.27, "HSE06, relaxed": 1.12}}}, {"charge": "+1", "starting_structures": "5, of which 4 gave electrons to the conduction band", "no_form": "Its form gave its electrons to the conduction band at the full cutoff."}, {"charge": "0", "starting_structures": "35", "trapped_electrons": {"of_the_highest_filled_level": "In with 4 O has 19% (and gains 0.65 e), In with 3 O has 16% (and gains 0.50 e)", "closest_of_those_metals": "In–In at 2.85 Å, against 3.61 in the perfect film"}, "film's_change": {"furthest_move": "O by 1.12 Å", "move_over_0.5_Å": "6 O and 1 In", "bonds_broken": "5 In–O and 1 Sn–O", "bonds_made": "8 In–O and 1 Sn–O"}, "atoms_within_3.5_Å_xyz": "In 0.74 -0.85 0.50; In -1.89 -0.20 -0.41; O 1.87 1.12 0.24; O -0.66 2.44 0.35; In 0.66 1.93 1.88; O 0.96 -0.13 2.62; O -0.23 0.95 -2.63; In 1.65 1.44 -1.78; O 0.98 -2.74 -0.93; O 1.89 -0.76 -2.36; O 2.84 -1.28 0.66; O -3.02 0.94 0.92; O -1.10 -2.04 2.59", "trapped_electrons'_Kohn–Sham_level_eV": {"r²SCAN": -0.46, "HSE06": -1.01, "DD-PBE0": -1.6, "HISS": -1.59, "HSE06, relaxed": -1.19}, "formation_energy_eV": {"r²SCAN": 2.82, "HSE06": 2.79, "DD-PBE0": 2.78, "HISS": 3.51, "HSE06, relaxed": 2.8}}], "level_(+2/0)_from_the_conduction_edge_eV": {"r²SCAN": 0.31, "HSE06": 0.21, "DD-PBE0": -0.07, "HISS": -0.1, "HSE06, relaxed": 0.16}, "that_level_with_the_lower_forms_one_hop_away_eV": {"r²SCAN": 1.01, "HSE06": 0.9, "DD-PBE0": 0.62, "HISS": 0.62, "HSE06, relaxed": 0.84}, "stable_charge_at_the_conduction_edge,_before_any_hop": {"r²SCAN": "+2", "HSE06": "+2", "DD-PBE0": "0", "HISS": "0", "HSE06, relaxed": "+2"}, "those_methods_agree_on_it": false, "notes": ["At charge +2, the film doesn't go back once the defect is undone, but in r²SCAN stays 0.06 eV over where it began.", "At charge 0, the film doesn't go back once the defect is undone, but in r²SCAN stays 0.05 eV over where it began.", "In DD-PBE0 and HISS, the other charge is the stable one after that hop."], "note_on_the_runs": "A run of rough relaxations has up to four, with the time of all and the steps of the longest.", "run_times": ["rough r²SCAN relaxations of a search, in our DFT code, 44 runs (152 to 153 atoms): 58 to 2,070 s each on 4 vCPUs (AMD EPYC, Intel Xeon).", "relaxations with a learned potential, and not DFT, 2 runs (152 atoms): 6 s each on one shared H100.", "r²SCAN relaxation and single point, in our DFT code, 6 runs (152 to 153 atoms): 141 to 534 s each on 8 vCPUs (AMD EPYC, Intel Xeon).", "single points in HSE06, DD-PBE0, HISS, with the search for lower states, in our DFT code, 4 runs (152 to 153 atoms): 34 to 82 s each on one H100.", "HSE06 relaxation and single point, in our DFT code, 4 runs (152 to 153 atoms): 22 to 38 s each on one H100.", "the molecule O₂ in each method, in our DFT code (2 atoms): 290 s on 8 vCPUs (AMD EPYC).", "r²SCAN force constants by finite differences, in our DFT code (153 atoms): 342 s on 8 vCPUs (Intel Xeon).", "single points in r²SCAN, HSE06, DD-PBE0, HISS, with the search for lower states, in our DFT code (153 atoms): 103 s on one H100.", "single points in HSE06, with the search for lower states, in our DFT code (153 atoms): 47 s on one H100."]}